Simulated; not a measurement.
{"formula": "Sr3In2P4", "space_group": "Pnnm", "property": "point defect", "of": {"defect": "C on P's site", "site": ["P", "4g", 0.2388, 0.5676, 0]}, "method": {"name": "r²SCAN+rVV10 supercell at one k-point, searched from several starting structures in PBEsol, corrected for its size, and set against HSE06's band edges", "program": "VASP 6.6.1, with our DFT code for the band edges and the permittivity, our DFT code for the search for higher spins, and pydefect 0.10.1 for the correction", "known_error": "Twenty-four acceptors' levels were 0.26 eV from measured ones on average, and mostly too deep; formation energies were 0.5 eV off for Schottky and Frenkel pairs, nearly all in halides, and a like calculation of neutral oxygen vacancies was 0.8 eV off."}, "caution": "Some of these results are doubtful; see the notes after them.", "values": {"host_band_gap_eV": 1.33, "stable_charges": null, "transition_levels": [{"charges": "+1/0", "above_valence_band_eV": null, "below_conduction_band_eV": null}, {"charges": "0/-1", "above_valence_band_eV": 0.69, "below_conduction_band_eV": 0.63}], "formation_energy_with_fermi_level_at_valence_band_top_eV": {"+1": 3.1, "0": 3.12, "-1": 3.81}, "formation_energy_with_fermi_level_in_mid_gap_eV": 3.12, "growth_for_these_energies": {"favours_the_defect": "most", "chemical_potentials_from_elements_at_0_K_eV": {"C": 0.0, "P": -0.87}, "in_equilibrium_with": ["elemental C", "solid SrIn₂P₂ from the Materials Project", "solid Sr₃InP₃ from the Materials Project"]}, "unpaired_electrons": {"+1": 2, "0": 1, "-1": 0}, "capture_of_a_carrier": {"charge_before": -1, "captures": "hole", "zero_phonon_line_eV": 0.69, "relaxation_energy_eV": 0.32, "mean_phonon_energy_meV": 24, "huang_rhys_factor": 13.3, "classical_barrier_to_nonradiative_capture_eV": 0.11, "emission_peak_if_radiative_eV": 0.38, "emission_width_at_300_K_eV": 0.31}}, "structure": {"cell": {"a": 6.849, "b": 16.289, "c": 4.297}, "sites": [["Sr", "2a", 0, 0, 0], ["Sr", "4g", 0.2883, 0.1985, 0], ["In", "4g", 0.1341, 0.4146, 0], ["P", "4g", 0.2388, 0.5676, 0], ["P", "4g", 0.2453, 0.8339, 0]], "relaxed_in": "r²SCAN+rVV10", "starting_structure": "a calculated one from the Materials Project"}, "ground_state": {"method": "r²SCAN+rVV10", "program": "our DFT code", "energy_above_hull_meV_per_atom": 0, "magnetic_order": "none"}, "notes_on_the_results": {"notes": ["Charges from +1 to −1 were calculated, in a supercell of 72 atoms whose images lie 11.0 Å apart. There, at one mean-value k-point, away from Γ, VASP relaxed nine defect structures with PBEsol, and then, with r²SCAN+rVV10, the best at each charge that the defect held. A relaxation stops, often at its first step in the second functional, once it is predicted to gain under 4 meV more in the first or 8 meV in the second, and that gain is counted. One that runs out of steps may have up to 50 meV left. The size correction (after Kumagai and Oba) uses a static permittivity of 14.8 to 17.5 by axis. Of two sites it is on the one that is lowest at a charge of −1, by 0.28 eV in PBEsol. Its other charges were started only there, and on another site its levels may differ.", "Aligned by the mean electrostatic potential, HSE06's valence-band top lies 0.27 eV below r²SCAN+rVV10's, and its conduction-band bottom 0.09 eV above r²SCAN+rVV10's, whose gap is 0.97 eV with the supercell's settings. Unless it is said below, a deep level stays put while those edges move, so its depth changes by that edge's shift.", "At a charge of −1, it has 2 In at 2.28 to 2.31 Å and 4 Sr at 2.82 to 2.86 Å, where P had 2 In at 2.58 Å and 4 Sr at 3.01 to 3.03 Å. At a charge of 0, with one unpaired electron and 76% of the atoms' spin on one C, it has 2 In at 2.32 Å and 4 Sr at 2.88 to 3.01 Å, where P had 2 In at 2.58 Å and 4 Sr at 3.01 to 3.03 Å. At a charge of +1, with two unpaired electrons and 55% of the atoms' spin on one C, it has 2 In at 2.33 Å and 4 Sr at 2.94 to 3.10 Å, where P had 2 In at 2.58 Å and 4 Sr at 3.01 to 3.03 Å.", "Where a closed shell's last filled and first empty orbitals lay close in energy and were at least partly localised, our DFT code relaxed it in r²SCAN+rVV10 both without spin and as a triplet. For the charge of +1, where they lay 0.02 eV apart, the triplet was then relaxed in VASP too, and there it lies 0.93 eV lower than the closed shell once the spread carriers have moved with the band edges (0.40 eV lower before), and so takes its place. No state with opposed spins and no net moment was sought.", "At a charge of −1 the defect can capture a hole from the valence-band top, which frees 0.69 eV. The atoms then move, by 2.3 amu^½ Å in mass-weighted distance, and give 0.32 eV to phonons, so the emission peaks at 0.38 eV. Of that relaxation, 0.09 eV is the correction for the cell's size, mostly for the ions' polarisation beyond it. The motion and its forces are only those within the cell. By the forces that set off that motion, the phonons' mean energy is 24 meV, and so the Huang–Rhys factor is 13. That makes the band 0.20 eV wide at half its height in the cold, and 0.31 eV at 300 K. The two states' parabolas cross 0.11 eV up, which is the classical barrier to capture without light. Any error in HSE06's gap passes into these energies. Stiff modes rule the phonons' mean energy, so the Huang–Rhys factor is a lower bound. In our tests in GaN, this method's emission peaks were 0.15 to 0.9 eV too low.", "This method gives each carrier all of its band edge's move from r²SCAN to HSE06, or none of it, though a carrier may really take a part. Carriers that several atoms near the defect share are given none, which may leave the calculated state too low at a charge of +1. That leaves the list of stable charges and the level (+1/0) unsettled.", "These numbers aren't settled, and are only for information. The charges that came out stable are +1, 0 and −1. Counted from the valence-band top, the runs put the level (+1/0) at 0.02 eV.", "Each charge's spin was chosen at a k-point that splits degenerate levels, and in PBEsol unless another came close there or a triplet was run as above, so a higher one may be the true one. Only the nearest neighbours are listed, so longer bonds may be left out.", "The remaining notes are on the crystal's structure and ground state.", "Learned potentials relaxed some other structures of this formula and put them higher, and DFT didn't calculate them, so one may still be lower.", "At its size, the gap in r²SCAN+rVV10 is typically 20 to 40% too narrow, by our tests, and can be under half the real one."]}, "run_times": {"this_property": ["Our DFT code, r²SCAN single point, 2 runs (18 atoms): 14 s (24 k-points) and 25 s (84 k-points) on 4 vCPUs (AMD EPYC).", "Our DFT code, r²SCAN single point with band energies (18 atoms, 24 k-points, bands at 44 k-points): 10 s on 16 vCPUs (AMD EPYC).", "Our DFT code, r²SCAN single point with band energies (18 atoms, 24 k-points, bands at 4 k-points): 10 s on 4 vCPUs (AMD EPYC).", "Our DFT code, HSE06 single point (18 atoms, 30 k-points): 86 s on 32 vCPUs (AMD EPYC).", "Our DFT code, r²SCAN single point with band energies (18 atoms, 64 k-points, bands at 4 k-points): 21 s on 4 vCPUs (AMD EPYC).", "Our DFT code, r²SCAN DFPT Γ-point phonons, permittivity and Born charges with their ground state (18 atoms, 48 k-points, 234-point k-mesh for the density and further k-points of its own for the field's response): 3.0 min on 16 vCPUs (AMD EPYC).", "pydefect, finite-size charge corrections, 18 runs: 2 to 4 s each on 4 vCPUs (AMD EPYC), summing to 49 s.", "Our DFT code, r²SCAN+rVV10 relaxation of a supercell's atoms, to compare its spins, 2 runs (72 atoms, 1 k-point): 80 s (2 steps) and 7.5 min (spin-polarised, 4 steps) on 4 vCPUs (Intel Xeon).", "Its runs, timed or not, include those on the perfect crystal, and any on an element, but not those behind its hull of competing phases."]}}